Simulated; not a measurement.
{"formula": "La2MnO2Se2", "space_group": "Cmc2_1", "property": "electronic permittivity and Born charges", "method": {"name": "HSE06 perturbation theory, with the ions held, on the structure from r²SCAN, in its magnetic order and averaged over that order's domains", "program": "dft", "known_error": "In our tests of HSE06 on 15 magnetic insulators, beside four in which it gave no value or didn't finish, the electronic permittivity was typically 6% from the measured one, and no crystal's mean error was much over 10%, except in two compounds of Eu, whose values were 20 and 51% too high."}, "notes": ["The indices and the reflectance, at normal incidence, hold well below the gap and above the vibrations, and the polarisability is by Clausius and Mossotti's relation. A single permittivity is a mean over directions, and the single index and the reflectance follow from the mean electronic permittivity. The principal indices are listed lowest first, and the birefringence is their spread.", "Tensors have x along a and y in the plane of a and b, and a Born tensor is that of the atom at its site's listed position, with a row for each direction of the field. An element's sites are numbered in the structure's order.", "The structure's stability wasn't tested in HSE06.", "The remaining notes are on the crystal's structure and ground state.", "r²SCAN can choose the wrong magnetic order, or give one to a crystal that really has none."], "caution": "Some of these results are doubtful; see the notes after them.", "values": {"electronic_permittivity": 5.85, "refractive_index": 2.42, "principal_refractive_indices": [2.361, 2.443, 2.452], "birefringence": 0.091, "reflectance_below_the_gap": 0.172, "electronic_polarisability_Å3_per_formula_unit": 21.5, "electronic_permittivity_tensor": [[5.97, 0, 0], [0, 6.01, 0], [0, 0, 5.57]], "born_charges_e": [{"site": "La1", "mean": 4.11, "tensor": [[4.55, 0, 0], [0, 4.18, 0.05], [0, -0.27, 3.58]]}, {"site": "La2", "mean": 4.38, "tensor": [[4.56, 0, 0], [0, 4.49, -0.04], [0, 0.07, 4.1]]}, {"site": "La3", "mean": 4.32, "tensor": [[4.45, 0, 0], [0, 4.26, -0.07], [0, -0.42, 4.24]]}, {"site": "La4", "mean": 4.25, "tensor": [[4.53, 0, 0], [0, 4.3, -0.09], [0, 0.01, 3.92]]}, {"site": "Mn1", "mean": 2.61, "tensor": [[2.48, 0, 0], [0, 2.9, -0.02], [0, -0.05, 2.45]]}, {"site": "Mn2", "mean": 2.02, "tensor": [[1.78, 0, 0], [0, 2.23, -0.04], [0, -0.04, 2.05]]}, {"site": "O1", "mean": -3.0, "tensor": [[-3.07, 0, 0], [0, -3.22, -0.22], [0, -0.02, -2.71]]}, {"site": "O2", "mean": -3.03, "tensor": [[-2.9, 0, 0], [0, -3.34, 0.11], [0, -0.11, -2.84]]}, {"site": "O3", "mean": -3.03, "tensor": [[-3.19, 0, 0], [0, -2.89, -0.38], [0, -0.19, -3.0]]}, {"site": "O4", "mean": -2.9, "tensor": [[-3.1, 0, 0], [0, -2.91, 0.35], [0, 0.19, -2.69]]}, {"site": "Se1", "mean": -2.33, "tensor": [[-2.5, 0, 0], [0, -2.37, -0.27], [0, -0.25, -2.12]]}, {"site": "Se2", "mean": -2.48, "tensor": [[-2.34, 0, 0], [0, -2.84, 0.2], [0, 0.15, -2.26]]}, {"site": "Se3", "mean": -2.38, "tensor": [[-2.4, 0, 0], [0, -2.24, 0.13], [0, 0.18, -2.5]]}, {"site": "Se4", "mean": -2.54, "tensor": [[-2.85, 0, 0], [0, -2.55, -0.13], [0, -0.25, -2.22]]}]}, "structure": {"cell": {"a": 4.017, "b": 16.494, "c": 17.57}, "sites": [["La", "4a", 0, 0.0742, 0], ["La", "4a", 0, 0.0768, 0.3275], ["La", "4a", 0, 0.2258, 0.8224], ["La", "4a", 0, 0.2334, 0.5036], ["Mn", "4a", 0, 0.3645, 0.6644], ["Mn", "4a", 0, 0.4132, 0.136], ["O", "4a", 0, 0.2083, 0.9587], ["O", "4a", 0, 0.2115, 0.3682], ["O", "4a", 0, 0.3684, 0.776], ["O", "4a", 0, 0.3709, 0.553], ["Se", "4a", 0, 0.003, 0.1656], ["Se", "4a", 0, 0.2634, 0.1645], ["Se", "4a", 0, 0.4177, 0.9885], ["Se", "4a", 0, 0.4242, 0.3515]], "relaxed_in": "r²SCAN", "starting_structure": "a calculated one from the Materials Project"}, "ground_state": {"method": "r²SCAN", "program": "dft", "energy_above_hull_meV_per_atom": 18, "magnetic_order": "antiferromagnetic"}, "notes_on_the_results": {"notes": ["Those differ slightly, which adds to the error of any difference between the runs, and can by itself fail a check.", "The field's k-mesh was a little too coarse. So HSE06's response is corrected by half of the change that PBEsol+U shows from that mesh to a converged one, since HSE06's electronic permittivity changed by about that share in our tests. Uncorrected, the mean electronic permittivity is 5.79.", "The remaining notes are on the crystal's structure and ground state.", "The crystal's relaxation began in space group Cc with 28 atoms in the primitive cell, and ended within 0.03 Å of the higher symmetry of space group Cmc2_1.", "The crystal lies 18 meV per atom above another structure of this formula, one built by analogy with a form of Ce₂MnO₂Se₂, in space group P-4m2.", "Without a U, the gap in r²SCAN of a compound with moments on an open d shell can be several times too narrow."]}, "run_times": {"this_property": ["HSE06 single point (28 atoms, 12 k-points, spin-polarised): 3.3 min on 16 vCPUs (Intel Xeon).", "HSE06 DFPT permittivity and Born charges with their ground state (28 atoms, 12 k-points, spin-polarised): 76 min on 32 vCPUs (Intel Xeon).", "PBEsol+U single point, 2 runs (28 atoms, spin-polarised): 19 s (20 k-points) and 1.9 min (80 k-points) on 16 vCPUs.", "PBEsol+U single point with band energies, 2 runs (28 atoms, 80 k-points, spin-polarised): 2.1 min (bands at 14 k-points) and 2.7 min (bands at 52 k-points) on 16 vCPUs (Intel Xeon).", "PBEsol+U DFPT permittivity and Born charges with their ground state (28 atoms, 12 k-points, spin-polarised): 5.7 min on 16 vCPUs (AMD EPYC).", "PBEsol+U DFPT permittivity and Born charges with their ground state (28 atoms, 40 k-points, further k-points of its own for the field's response, spin-polarised): 32 min on 16 vCPUs (Intel Xeon).", "Together these used 53 vCPU-hours."]}}